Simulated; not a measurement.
{"formula": "Sr2NiAs2", "space_group": "C2/m", "property": "band gap", "method": {"name": "HSE06, without phonons or spin–orbit coupling", "program": "dft", "known_error": "In our tests HSE06 closed several narrow gaps, of up to 0.3 eV, and an optical one of 0.75 eV. A zero can also be false where the real crystal has a lower symmetry."}, "structure": {"cell": {"a": 11.469, "b": 4.086, "c": 11.033, "beta": 108.99}, "sites": [["Sr", "4i", 0.0866, 0, 0.4007], ["Sr", "4i", 0.3079, 0, 0.8641], ["Ni", "4i", 0.4268, 0, 0.1811], ["As", "4i", 0.043, 0, 0.9033], ["As", "4i", 0.3472, 0, 0.3487]], "relaxed_in": "r²SCAN", "starting_structure": "a calculated one from the Alexandria database"}, "values": {"band_gap_eV": 0.0}, "ground_state": {"method": "r²SCAN", "program": "dft", "energy_above_hull_meV_per_atom": 54, "band_gap_eV": 0.0, "magnetic_order": "none"}, "run_times": {"this_property": ["HSE06 single point with band energies (10 atoms, 100 k-points, bands at 10 k-points): 38 s on 16 vCPUs (AMD EPYC)."]}}